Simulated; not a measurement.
{"formula": "Au3Sn2Bi2", "space_group": "C2/m", "property": "Bader charges", "method": {"name": "r²SCAN+rVV10, with Bader's analysis of the density", "program": "our DFT code", "known_error": "In our tests on over 100 crystals, our DFT code's and VASP's mean charges of an element differed by 0.01 e in the median, and by about 0.3 e at most, in perchlorates, where our DFT code's match a calculation with all the electrons."}, "notes": ["Sites are numbered by element in the order of the structure's list, and are given only where an element's atoms differ by 0.05 e or more.", "A Bader charge is not an oxidation state: in a salt it's usually smaller, and in an alloy it also counts how the atoms share the space.", "Our own script averages the atoms' charges, and gives any maximum of the density on a bond between two like atoms of a non-metal or metalloid to those atoms.", "Electrons between the atoms, as in an electride, count as an atom's unless the density has a maximum there.", "The values leave out spin–orbit coupling."], "structure": {"cell": {"a": 12.854, "b": 4.321, "c": 7.494, "beta": 121.02}, "sites": [["Au", "2a", 0, 0, 0], ["Au", "4i", 0.2603, 0, 0.2588], ["Sn", "4i", 0.3649, 0, 0.0194], ["Bi", "4i", 0.1178, 0, 0.4722]], "relaxed_in": "r²SCAN+rVV10", "starting_structure": "a calculated one from the Alexandria database"}, "values": {"mean_charges_e": {"Au": -0.73, "Sn": 0.67, "Bi": 0.43}, "charges_of_unlike_sites_e": {"Au1": -0.66, "Au2": -0.77}, "mean_basin_volumes_Å3": {"Au": 24.6, "Sn": 23.1, "Bi": 29.2}}, "ground_state": {"method": "r²SCAN+rVV10", "program": "our DFT code", "energy_above_hull_meV_per_atom": 24, "magnetic_order": "none"}, "notes_on_the_results": {"notes": ["The remaining notes are on the crystal's structure and ground state.", "Spin–orbit coupling takes the ground state's density of states at the Fermi level from 0.35 to 0.27 per eV per atom."]}, "run_times": {"this_property": ["Our DFT code, r²SCAN+rVV10 single point with Bader charges (7 atoms, 576 k-points): 16 s on 16 vCPUs (AMD EPYC)."]}}